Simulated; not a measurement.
{"formula": "Ba2LaIn2Bi4", "space_group": "C2/m", "property": "electric field gradients and quadrupole couplings", "method": {"name": "r²SCAN+rVV10", "program": "dft", "known_error": "In our tests on 74 crystals, 83 quadrupole couplings of various elements lay typically 10% from the measured ones, and within 25% four times in five, though small ones can be far off."}, "notes": ["The gradients are for atoms at rest. Vzz is the tensor's principal value of largest size. A coupling is the size of eQVzz/h, for the isotope's tabulated quadrupole moment Q (Stone, IAEA, INDC(NDS)-0833, 2021, and for Bi arXiv:2503.19488). A site's number counts its element's sites in the structure's order. The gradients are calculated with harder PAW data than usual, which can change the gradients at elements other than Bi by about a tenth.", "Spin–orbit coupling is left out, which can move the gradients at and beside In and Bi. In our tests it moved some heavy elements' by next to nothing, and Bi's in Bi₂Se₃ by over half."], "caution": "Some of these results are doubtful; see the notes after them.", "values": {"sites": {"Ba": {"Vzz_1e21_V_per_m2": -1.75, "asymmetry": 0.43, "isotope": "137Ba", "quadrupole_coupling_size_MHz": 9.97, "highest_NQR_line_MHz": 5.14}, "La": {"Vzz_1e21_V_per_m2": 6.57, "asymmetry": 0.26, "isotope": "139La", "quadrupole_coupling_size_MHz": 32.7, "highest_NQR_line_MHz": 6.97}, "In": {"Vzz_1e21_V_per_m2": -6.78, "asymmetry": 0.76, "isotope": "115In", "quadrupole_coupling_size_MHz": 127, "highest_NQR_line_MHz": 20.1}, "Bi1": {"Vzz_1e21_V_per_m2": -51.8, "asymmetry": 0.02, "Vzz_axis": "at 71° to its shortest bond (to In)", "isotope": "209Bi", "quadrupole_coupling_size_MHz": 528, "highest_NQR_line_MHz": 88.1}, "Bi2": {"Vzz_1e21_V_per_m2": 63.1, "asymmetry": 0.02, "Vzz_axis": "towards a neighbouring In", "isotope": "209Bi", "quadrupole_coupling_size_MHz": 644, "highest_NQR_line_MHz": 107}}}, "structure": {"cell": {"a": 17.197, "b": 4.845, "c": 8.374, "beta": 109.82}, "sites": [["Ba", "4i", 0.1277, 0, 0.5801], ["La", "2a", 0, 0, 0], ["In", "4i", 0.3297, 0, 0.0093], ["Bi", "4i", 0.2074, 0, 0.2165], ["Bi", "4i", 0.5047, 0, 0.7313]], "relaxed_in": "r²SCAN+rVV10", "starting_structure": "a calculated one from the Alexandria database"}, "ground_state": {"method": "r²SCAN+rVV10", "program": "dft", "energy_above_hull_meV_per_atom": 43, "magnetic_order": "none"}, "notes_on_the_results": {"notes": ["By Löwdin's projections, Bi1's p orbital along the axis of Vzz holds 1.32 electrons, and the two across it 1.11 each on average; Bi2's p orbital along the axis of Vzz holds 1.06 electrons, and the two across it 1.32 each on average. These counts move charge from anions to cations, so they compare only between sites with like neighbours, and to about 0.03 electron. In our tests such counts followed large changes of a gradient, but not always those of about 10%.", "At Ba, La and In, a coarser mesh of k-points may change the gradient by up to a quarter, or by 0.04 × 10²¹ V/m² where it is small."]}, "run_times": {"this_property": ["r²SCAN+rVV10 single point with electric field gradients, 2 runs (9 atoms, 800 eV cutoff): 84 s (648 k-points) and 2.8 min (1,280 k-points) on 16 vCPUs (AMD EPYC).", "r²SCAN+rVV10 single point (9 atoms, 288 k-points): 31 s on 16 vCPUs (AMD EPYC).", "Together these used 75 vCPU-minutes."]}}